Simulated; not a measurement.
{"formula": "ZnGa2O4", "space_group": "Fd-3m", "property": "the band gap in LAK, TASK, mTASK or HLE17, semilocal stand-ins for a hybrid", "method": {"name": "a meta-GGA made for gaps, starting from the crystal as relaxed in r²SCAN", "program": "VASP 6.6.1", "settings": {"functional": "LAK"}, "run_in": "LAK", "in_general": "Each meta-GGA is self-consistent on the ground state's structure and magnetic order, without spin–orbit coupling. In our tests against measured gaps, mean errors for s–p semiconductors and wide-gap insulators were: TASK +0.1 and −0.5 eV, mTASK +0.4 and +0.5, LAK −0.2 and −2.4, HLE17 −0.3 and −1.7, and r²SCAN −0.6 and −2.5. All were low for oxides with empty d shells, and TASK averaged −0.7 in oxides and fluorides. VASP gives the levels, and our own scripts find the band edges. Any check in GPAW calls Libxc through a wrapper of our own for LAK and HLE17, and makes some of its PAW files afresh."}, "structure": {"origin_choice": 2, "cell": {"a": 8.328}, "sites": [["Zn", "8a", 0.125, 0.125, 0.125], ["Ga", "16d", 0.5, 0.5, 0.5], ["O", "32e", 0.2616, 0.2616, 0.2616]], "relaxed_in": "r²SCAN", "starting_structure": "a calculated one from the Materials Project"}, "values": {"band_gap_in_LAK_in_eV": 3.48, "excess_of_the_least_direct_gap_over_the_band_gap_in_LAK_in_eV": 0.19}, "notes_on_the_results": {"notes": ["Band gap in LAK, by VASP, on the structure that r²SCAN gave: 3.48 eV, indirect, from a point near k = (0.56, 0.56, 0) to Γ. The least direct gap is 3.67 eV, at Γ. Here k is in the reciprocal axes of the conventional cell.", "Band gap in r²SCAN itself, by our DFT code in the ground state: 3.24 eV, indirect, from a point near k = (0.56, 0.56, 0) to Γ."]}, "run_times": {"this_calculation": ["VASP, LAK ground state and band-edge search (14 atoms, 4×4×4 k-mesh): 3.2 min on 16 vCPUs (Intel Xeon)."]}}